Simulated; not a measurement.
{"formula": "CuGa2AsS2", "space_group": "I-4m2", "property": "refractive index and optical absorption", "method": {"name": "r²SCAN by independent particles, moved to HSE06's gap, without excitons, local fields, phonons or spin–orbit coupling", "program": "dft", "known_error": "In our tests on 54 crystals with direct gaps over 1.2 eV, it missed the refractive index measured below the gap by 3% on average, while Abbe numbers were about a quarter too high, and absorption near the edge was often only half the measured."}, "notes": ["The onsets share the error of HSE06's gap. In our tests on 80 compounds of Cu or Ag, HSE06 missed the measured gap by 0.35 eV on average, and was usually too narrow.", "The remaining notes are on the crystal's structure and ground state.", "r²SCAN puts Cu's and Ag's filled d levels too high, so such a compound's gap is typically 0.6 to 1.1 eV too narrow, and can close."], "caution": "Some of these results are doubtful; see the notes after them.", "structure": {"cell": {"a": 3.841, "c": 16.24}, "sites": [["Cu", "2a", 0, 0, 0], ["Ga", "4e", 0, 0, 0.3393], ["As", "2c", 0, 0.5, 0.25], ["S", "4f", 0, 0.5, 0.5782]], "relaxed_in": "r²SCAN", "starting_structure": "a calculated one, made by putting other elements into a structure from the Materials Project or the Crystallography Open Database and relaxing it with the learned potential PET-OMat"}, "values": {"refractive_index_at_long_wavelengths": 2.84, "electronic_permittivity": 8.08, "refractive_index_at_589_nm": 3.05, "refractive_index_at_589_nm_by_polarisation": {"across c": 3.01, "along c": 3.12}, "birefringence_at_long_wavelengths": 0.065, "birefringence_at_589_nm": 0.107, "abbe_number": null, "onset_of_direct_absorption_at_1_per_μm_eV": 1.19, "onset_above_band_gap_eV": 0.02, "onset_of_direct_absorption_at_10_per_μm_eV": 2.38, "direct_absorption_at_589_nm_per_μm": 4.6, "efficiency_of_an_ideal_solar_cell_0.5_μm_thick_by_direct_absorption_percent": 31.5}, "ground_state": {"method": "r²SCAN", "program": "dft", "energy_above_hull_meV_per_atom": 39, "magnetic_order": "none"}, "notes_on_the_results": {"notes": ["Every transition is moved up by 0.77 eV, which makes the least direct gap 1.17 eV, as in HSE06. That is also its band gap.", "The transition across r²SCAN's least direct gap, at Γ, is allowed: its Kane energy 2|p|²/m is 1.89 eV, as a mean over polarisations (2.8 across c and 0.00 along c). That is summed over the 2 transitions within about 0.03 eV of the lowest.", "Some polarisation reaches 1 per μm at 1.17 eV, and at 1.32 eV all of them do, a spread of 0.15 eV. By axis, it is first reached at 1.17 eV across c and 1.32 eV along c.", "Up to 8 eV, the mean ε₂, smoothed, has peaks of 2.6 at 2.5 eV, 12 at 4.9 eV and 13 at 7.0 eV.", "Light of 589 nm lies above the direct gap, so the index there is the real part of a complex one, which we haven't tested and which can change fast with the wavelength. The mean index doesn't rise from 656 nm to 486, where it is 2.98 and 2.97, so it has no Abbe number.", "Sunlight (AM1.5G) offers 41.7 mA/cm² above the band gap of 1.17 eV, of which a film 500 nm thick on a mirror, with no reflection at its front, absorbs 39.3. With only the radiative loss of a perfect absorber with that gap, a film's efficiency would be 31.5%. That is as uncertain as the absorption near the edge.", "The shift exceeds the gap that it corrects, so the strength of the absorption near the edge is uncertain."]}, "run_times": {"this_property": ["HSE06 single point with band energies (6 atoms, 147 k-points, bands at 2 k-points): 22 s on 16 vCPUs (AMD EPYC).", "r²SCAN single point with independent-particle optics, 2 runs (6 atoms, 243 k-points): 10 s (1 k-point for the optics, 8 empty bands) and 57 s (24 empty bands) on 4 vCPUs (AMD EPYC).", "Together these used 10 vCPU-minutes."]}}